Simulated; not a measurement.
{"formula": "FePd8Al2", "space_group": "Immm", "property": "magnetic ground state among collinear orders", "method": {"name": "r²SCAN", "program": "dft", "known_error": "On metals of V to Ni other than oxides and halides in our tests, it told rightly whether a magnet has a net moment or is an antiferromagnet in 82 of 96, made strong magnets' net moments 14% too large on average, and gave moments to 13 of 22 that have no magnetic order. Its competing phases and elements may have used any of our builds. Put on one zero, their energies agreed within 0.13 meV per atom in nine of ten, but about one magnetic run in fifty ended in another state."}, "notes": ["The moments are spins alone, and a site's is that within a sphere whose radius is about 0.4 of its atom's shortest bond.", "A label such as Pd1 counts that element's sites, in the structure's order.", "r²SCAN puts the magnetic metals Cr, Fe and Co too low in energy beside many of their compounds, so one that has been made can seem unstable, most of all where that element is among its competing phases.", "Plain r²SCAN's moments in the antiferromagnetic metals that we tested were about right where the measured ones are large, but 1 to 2 μB too high where those are about 2 μB or less. Plain r²SCAN also gives moments, small or large, to many metals that have no magnetic order."], "caution": "Some of these results are doubtful; see the notes after them.", "values": {"magnetic_order": "antiferromagnetic", "kind_of_order_is_decided_in_this_method": true, "net_moment_μB_per_formula_unit": 0.0, "site_moments_μB": {"Fe": [3.54, -3.54], "Pd1": [0.06, -0.06], "Pd2": [0.17, -0.17], "Pd3": [0.05, -0.05]}, "list_of_orders": [{"order": "the ground state's order (spins opposed in none of the Fe–Fe pairs at 4.04 Å, none at 6.88 Å and all at 7.07 Å)", "energy_meV_per_magnetic_atom": -27}, {"order": "spins opposed in none of the Fe–Fe pairs at 4.04 Å, all at 6.88 Å and half at 7.07 Å", "energy_meV_per_magnetic_atom": -7.9}, {"order": "parallel spins", "energy_meV_per_magnetic_atom": 0}, {"order": "spins opposed in all of the Fe–Fe pairs at 4.04 Å, all at 6.88 Å and half at 7.07 Å", "energy_meV_per_magnetic_atom": 32}]}, "structure": {"cell": {"a": 4.045, "b": 6.883, "c": 11.676}, "sites": [["Fe", "2a", 0, 0, 0], ["Pd", "4h", 0, 0.1937, 0.5], ["Pd", "4j", 0.5, 0, 0.1435], ["Pd", "8l", 0, 0.2793, 0.1602], ["Al", "4i", 0, 0, 0.3069]], "relaxed_in": "r²SCAN", "starting_structure": "a calculated one from the Alexandria database"}, "ground_state": {"method": "r²SCAN", "program": "dft", "energy_above_hull_meV_per_atom": 37}, "notes_on_the_results": {"notes": ["By their coarse meshes of k-points, the list's energies can be several meV off.", "Spins are parallel out to 6.88 Å, and opposed in all of the Fe–Fe pairs at 7.07 Å and in none at 7.98 Å. The spins form alternating (001) layers, 5.8 Å apart.", "This is the lowest state found from six collinear starts. The list's distances and energies, per Fe, are from rougher runs with fewer k-points, on the structure relaxed from parallel spins. With the full k-points, and relaxed only where that promised a gain, this state lies 25 meV per Fe below parallel spins. Relaxing this order promised next to no gain, so its structure is the one to which the parallel start relaxed. The list leaves out further states, from +35 up."]}}